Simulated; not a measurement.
{"formula": "NdOs4B4", "space_group": "P4_2/n", "property": "electric field gradients and quadrupole couplings", "method": {"name": "r²SCAN", "program": "our DFT code", "known_error": "These runs use's own PAW data, which differ from the ground state's."}, "notes": ["The gradients are for atoms at rest. Vzz is the tensor's principal value of largest size. A coupling is the size of eQVzz/h, for the isotope's tabulated quadrupole moment Q (Stone, IAEA, INDC(NDS)-0833, 2021).", "Spin–orbit coupling is left out, which can move the gradients at and beside Os. In our tests it moved some heavy elements' by next to nothing, and Bi's in Bi₂Se₃ by over half.", "We haven't compared a gradient at Os with measurement, so the known error doesn't cover it.", "In our tests on five metals of lanthanides with 4f in the core, each relaxed in both codes, our DFT code's and VASP's gradients at atoms other than the lanthanide and Pt differed by up to a quarter, and small ones and their asymmetries by more.", "Any hyperfine field from the 4f moments of Nd is left out.", "The remaining notes are on the crystal's structure and ground state.", "Nd is calculated as trivalent, with its 4f electrons held in the core, so their moment and levels are left out. Its PAW file is pslibrary's, regenerated with an added f projector that was set by agreement with VASP.", "The ground state's values with spin–orbit coupling are our DFT code's without it, plus the changes that VASP finds in r²SCAN, since our DFT code can't add it with our PAW files that hold 4f electrons in the core."], "caution": "Some of these results are doubtful; see the notes after them.", "values": {"sites": {"Nd": {"Vzz_1e21_V_per_m2": null}, "Os": {"Vzz_1e21_V_per_m2": 18.2, "asymmetry": 0.64, "Vzz_axis": "at right angles to c", "isotope": "189Os", "quadrupole_coupling_size_MHz": 378, "highest_NQR_line_MHz": 202}, "B": {"Vzz_1e21_V_per_m2": 1.37, "asymmetry": 0.45, "isotope": "11B", "quadrupole_coupling_size_MHz": 1.34, "highest_NQR_line_MHz": 0.693}}}, "structure": {"origin_choice": 2, "cell": {"a": 7.593, "c": 3.988}, "sites": [["Nd", "2a", 0.25, 0.25, 0.25], ["Os", "8g", 0.1043, 0.6439, 0.1387], ["B", "8g", 0.0313, 0.9143, 0.1401]], "relaxed_in": "r²SCAN", "starting_structure": "a measured one from the Crystallography Open Database"}, "ground_state": {"method": "r²SCAN", "program": "our DFT code", "energy_above_hull_meV_per_atom": 0, "magnetic_order_without_4f_moments": "none"}, "notes_on_the_results": {"notes": ["In 10²¹ V/m², Vzz comes out as +16.0 (asymmetry 0.00) at Nd. That isn't given as a value, since the 4f electrons are frozen as a round shell, which leaves out their own gradient.", "By Löwdin's projections in our DFT code, Os's d orbitals hold 6.87 electrons, and dxy + dx²−y² − (dxz + dyz)/2 − dz² is −0.18, with z along the axis of Vzz. These counts move charge from anions to cations, so they compare only between sites with like neighbours, and to about 0.03 electron. A positive imbalance makes Vzz more positive, but uneven p orbitals, which aren't counted, often outweigh it.", "At B, a coarser mesh of k-points may change the gradient by up to a quarter, or by 0.04 × 10²¹ V/m² where it is small."]}, "run_times": {"this_property": ["Our DFT code, r²SCAN single point with electric field gradients (18 atoms, 792 k-points): 68 s on 4 vCPUs (Intel Xeon).", "Our DFT code, r²SCAN single point with electric field gradients on a coarser k-mesh as a check (18 atoms, 400 k-points): 17 s on 4 vCPUs (AMD EPYC).", "Our DFT code, r²SCAN single point (18 atoms, 400 k-points): 9 s on 16 vCPUs (AMD EPYC).", "Together these used 8.1 vCPU-minutes."]}}